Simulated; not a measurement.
{"formula": "Co2Ta9S6", "space_group": "P-62m", "property": "dilute substitutional solute", "of": {"solute": "Cu"}, "method": {"name": "r²SCAN supercell, relaxed in a fixed cell and corrected for its strain", "program": "dft", "known_error": "In pure non-magnetic metals, plain r²SCAN missed 22 measured heats of solution by 0.13 eV on average and up to 0.5, 32 changes of volume by 0.6 Å³ and up to 3.8, with transition metals' the worst, and 18 bindings with a vacancy by 0.07 eV and up to 0.2, and all three heats at saturation were 0.3 to 0.7 eV too high; no compound was checked; no magnet was checked in this functional."}, "notes": ["An element's sites are numbered in the order in which the structure lists them.", "The values leave out spin–orbit coupling.", "The remaining notes are on the crystal's structure and ground state.", "A measured crystal that otherwise matches it is reported with a distortion to a lower symmetry, which the calculated one lacks.", "r²SCAN can give a metal moments that are too large, or that the real one lacks, and can choose the wrong order."], "caution": "The crystal's structure or ground state is in some doubt; see the notes after the results.", "values": {"replaces": "Co", "heat_of_solution_from_its_element_eV": 0.2, "chemical_potential_of_the_replaced_atom_for_that_heat_from_its_element_eV": -0.43, "heat_of_solution_at_saturation_eV": 0.2, "change_of_volume_Å3_per_solute_atom": 0.2}, "structure": {"cell": {"a": 10.224, "c": 3.346}, "sites": [["Co", "2c", "1/3", "2/3", 0], ["Ta", "3f", 0.4556, 0, 0], ["Ta", "6k", 0.2002, 0.737, 0.5], ["S", "3f", 0.7037, 0, 0], ["S", "3g", 0.2728, 0, 0.5]], "relaxed_in": "r²SCAN", "starting_structure": "a calculated one from the Materials Project"}, "ground_state": {"method": "r²SCAN", "program": "dft", "energy_above_hull_meV_per_atom": 0, "magnetic_order": "antiferromagnetic"}, "notes_on_the_results": {"notes": ["One atom of Cu took the place of one of Co or S or Ta in an antiferromagnetic supercell of 68 atoms that repeats every 10.8 Å, and the atoms were relaxed in the fixed cell. Each of ten unlike sites was calculated.", "Its heat of solution on Co is 0.20 eV, counted from fcc Cu (space group Fm-3m). That is for the growth of the host that favours the solute most, with a chemical potential, counted from the element at 0 K, of −0.43 eV for Co, in equilibrium with solid Ta₃S₂ from the Materials Project. The heat would be 1.22 eV on S1, 1.24 eV on S1, 1.70 eV on Ta2, 1.75 eV on Ta2, 1.77 eV on Ta2, 2.36 eV on S2, 2.38 eV on S2, 2.46 eV on Ta1 and 2.47 eV on Ta1, in the growth that favours each. So those differences needn't be site preferences. The Cu prefers the site of Co to that of S1 by 1.01 eV where the host is grown poorest in Co or S, and the site of Co to that of S1 by 0.97 eV where it is poorest in Ta. None of the compounds of Cu that were calculated would form first in that growth, so the heat at saturation is the same. The higher the heat at saturation, the less dissolves.", "With the Cu on Co, relaxing moves the nearest atoms: 6 Ta by 0.05 Å outwards. The Cu stays on the site, and as nearest neighbours has 9 Ta at 2.53 to 2.93 Å. By the cell's stress and the host's bulk modulus, each atom of Cu would hardly change the crystal's volume, by 0.2 Å³. The Cu itself has next to no moment. The cell has a net moment of 1.23 μB.", "On S1 the Cu would change the volume by −1.9 Å³, and has 5 Ta at 2.69 to 2.76 Å and 4 S at 3.17 Å. On S1 it would change the volume by −1.9 Å³, and has 5 Ta at 2.69 to 2.76 Å and 4 S at 3.18 Å. On Ta2 it would change the volume by −1.0 Å³, and has 2 Co at 2.39 Å and 3 S at 2.41 to 2.65 Å. On Ta2 it would change the volume by −0.8 Å³, and has 2 Co at 2.39 Å and 3 S at 2.42 to 2.71 Å.", "No site between the atoms was calculated. Each cell was relaxed again after the Cu had been pushed 0.3 Å off its place, so that no symmetry could hold it. That gained no more than 0.02 eV. A lower form may still have been missed. Zero-point motion and the entropy of vibrations are left out.", "The remaining notes are on the crystal's structure and ground state.", "In its magnetic order, a distortion shifts atoms by up to 0.01 Å, which is averaged out in the structure that is given."]}, "run_times": {"this_property": ["Choice of a supercell: 1 s on 16 vCPUs (AMD EPYC).", "r²SCAN single point, 33 runs (spin-polarised): from 56 s (68 atoms, 16 k-points) to 14 min (68 atoms, 144 k-points) on 16 vCPUs (AMD EPYC), summing to 2.8 h.", "r²SCAN relaxation in a fixed cell, 30 runs (68 atoms, 16 k-points, spin-polarised): from 83 s (4 steps) to 6.5 min (6 steps) on 16 vCPUs, summing to 1.7 h.", "Together these used 73 vCPU-hours.", "Its runs, timed or not, include those on the perfect crystal, but not any shared ones behind its elements' energies and its competing phases."]}}